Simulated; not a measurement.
{"formula": "NbW2Mo", "space_group": "Fm-3m", "property": "plasma frequency and Fermi velocity", "method": {"name": "r²SCAN", "program": "The DFT code and BoltzTraP2 26.3.1", "known_error": "In our tests on 28 metals, its plasma frequencies missed the measured ones by 13% in the median and were mostly too high, most of all in the magnets Fe and FeSn, at 1.7 and 2.6 times the measured."}, "notes": ["BoltzTraP2 interpolated the bands from 120 irreducible k-points. The sums over the Fermi surface are at 300 K, without spin–orbit coupling. The plasma frequency is Drude's, unscreened. All electrons are taken to have one mean free path λ, which isn't calculated. Correlations that make electrons heavier are left out."], "caution": "The crystal's structure or ground state is in some doubt; see the notes after the results.", "values": {"plasma_frequency_eV": 7.16, "rms_fermi_velocity_1e5_m_per_s": 8.5, "resistivity_times_mean_free_path_1e-16_ohm_m2": 9.15}, "structure": {"cell": {"a": 6.383}, "sites": [["Nb", "4a", 0, 0, 0], ["W", "8c", 0.25, 0.25, 0.25], ["Mo", "4b", 0.5, 0.5, 0.5]], "relaxed_in": "r²SCAN", "starting_structure": "a calculated one from the Alexandria database"}, "ground_state": {"method": "r²SCAN", "program": "dft", "energy_above_hull_meV_per_atom": 40, "magnetic_order": "none"}, "notes_on_the_results": {"notes": ["On their own k-mesh, these sums have 0.44 states per eV and atom at the Fermi level.", "The remaining notes are on the crystal's structure and ground state.", "Another structure of this formula, one from OQMD in space group F-43m, lies 38 meV per atom below the crystal."]}, "run_times": {"this_property": ["r²SCAN single point with band energies, 3 runs (4 atoms, 9×9×9 k-mesh): from 6 s (bands at 47 k-points) to 16 s (bands at 320 k-points) on 4 vCPUs (Intel Xeon), summing to 29 s.", "BoltzTraP2, band interpolation and Boltzmann transport, 2 runs (4 atoms, 5 bands): 13 s (47 irreducible k-points) and 19 s (120 irreducible k-points) on 4 vCPUs (Intel Xeon).", "Together these used 4.1 vCPU-minutes."]}}